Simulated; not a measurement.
{"formula": "Tl3LaNp2S6", "space_group": "C2/m", "property": "Bader charges", "method": {"name": "r²SCAN+rVV10, with Bader's analysis of the density", "program": "our DFT code", "known_error": "In our tests on over 100 crystals, our DFT code's and VASP's mean charges of an element differed by 0.01 e in the median, and by about 0.3 e at most, in perchlorates, where our DFT code's match a calculation with all the electrons."}, "notes": ["A Bader charge is not an oxidation state: in a salt it's usually smaller, and in an alloy it also counts how the atoms share the space.", "Our own script averages the atoms' charges, and gives any maximum of the density on a bond between two like atoms of a non-metal or metalloid to those atoms.", "The values leave out spin–orbit coupling.", "The remaining notes are on the crystal's structure and ground state.", "A partly filled 5f shell has several states in r²SCAN, and a calculation can end in one that is up to 0.1 eV per atom above the lowest, with another gap and another ranking of the magnetic orders.", "The ground state's moments on neptunium are the spins alone, without the orbital moments that spin–orbit coupling brings. The real moments on neptunium, and their order, may be quite different, or they may vanish.", "r²SCAN puts the filled 5f levels of neptunium too high and the empty ones too low, so the real gap may be much wider than r²SCAN's.", "With spin–orbit coupling a gap in r²SCAN+rVV10 is usually too narrow, so it needn't be nearer the real one than the gap without.", "r²SCAN+rVV10 can choose the wrong magnetic order, or give one to a crystal that really has none."], "values": {"mean_charges_e": {"Tl": 0.59, "La": 1.88, "Np": 1.88, "S": -1.23}, "mean_basin_volumes_Å3": {"Tl": 30.7, "La": 21.2, "Np": 21.1, "S": 29.4}}, "structure": {"cell": {"a": 7.211, "b": 12.481, "c": 7.755, "beta": 108.03}, "sites": [["Tl", "2a", 0, 0, 0], ["Tl", "4g", 0, 0.3341, 0], ["La", "2d", 0, 0.5, 0.5], ["Np", "4h", 0, 0.1667, 0.5], ["S", "4i", 0.2268, 0, 0.7032], ["S", "8j", 0.2391, 0.3294, 0.7054]], "relaxed_in": "r²SCAN+rVV10", "starting_structure": "a calculated one from the Alexandria database"}, "ground_state": {"method": "r²SCAN+rVV10", "program": "our DFT code", "energy_above_hull_meV_per_atom": 13, "magnetic_order": "antiferromagnetic"}, "run_times": {"this_property": ["Our DFT code, r²SCAN+rVV10 single point with Bader charges (24 atoms, 72 k-points, spin-polarised): 33 min on 16 vCPUs (Intel Xeon)."]}}